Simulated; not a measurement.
{"formula": "MnRe2O8", "space_group": "C2/m", "property": "phonon spectrum", "method": {"name": "harmonic phonons by finite displacements in r²SCAN+U+rVV10", "program": "The DFT code for the forces and phonopy 4.13 for the interpolation, with our own scripts for the force constants and sums", "known_error": "In our tests of r²SCAN on magnetic insulators, mostly with a U, the highest optical frequency at Γ, without any longitudinal shift, was typically 1% from the measured one and at worst 35% (17 crystals), and the entropy, which lacks the spins' part, up to 22% too low (4)."}, "notes": ["The force constants are from frozen waves at 6 distinct wavevectors, on a superlattice that is at least 10 Å across.", "The LO–TO splitting is from Born charges and ε∞ found by perturbation theory with PBEsol+U, on the crystal as relaxed in PBEsol+U, with a U of 3.9 eV on Mn, so the longitudinal modes and the highest frequency are less sure than the rest.", "The optical frequencies at Γ are without the shift of the longitudinal modes.", "The sums over the modes are given whether or not the crystal survives to each temperature, and leave out anharmonicity, thermal expansion and the spins' part.", "An instability between the calculated wavevectors could be missed, as could a weak one to a uniform strain.", "The Debye temperature is that of a Debye spectrum with the same mean frequency, and can lie far from the usual one, which rests on the sound waves.", "Wavevectors q are in the reciprocal axes of the conventional cell.", "The values leave out spin–orbit coupling.", "The remaining notes are on the crystal's structure and ground state.", "In our tests on oxides, the gap in r²SCAN with a U missed measured ones by 0.5 eV on average, and was about as often too wide as too narrow.", "r²SCAN+U+rVV10 can choose the wrong magnetic order, or give one to a crystal that really has none."], "caution": "Some of these results are doubtful; see the notes after them.", "structure": {"cell": {"a": 9.954, "b": 5.946, "c": 5.4, "beta": 92.5}, "sites": [["Mn", "2a", 0, 0, 0], ["Re", "4i", 0.3304, 0, 0.3092], ["O", "4i", 0.1561, 0, 0.2853], ["O", "4i", 0.3743, 0, 0.6193], ["O", "8j", 0.1123, 0.2569, 0.8289]], "relaxed_in": "r²SCAN+U+rVV10 (U = 1.7 eV on Mn)", "starting_structure": "a calculated one from the Materials Project"}, "values": {"has_imaginary_modes": false, "highest_frequency_cm-1": 1018, "optical_frequencies_at_gamma_cm-1": [59, 72, 105, 122, 122, 131, 134, 149, 152, 192, 207, 210, 292, 306, 321, 322, 327, 350, 350, 350, 374, 385, 894, 903, 919, 925, 948, 953, 1011, 1015], "highest_longitudinal_frequency_at_gamma_cm-1": 1018, "frequencies_at_zone_boundary_cm-1": {"q = (1/2, 1/2, 1/2)": [32, 47, 73, 76, 78, 103, 110, 126, 131, 134, 164, 184, 195, 208, 216, 291, 294, 307, 322, 331, 334, 347, 350, 381, 386, 900, 915, 926, 946, 958, 985, 1006, 1015], "q = (0, 0, 1/2)": [39, 44, 55, 57, 64, 85, 106, 114, 136, 147, 151, 158, 210, 210, 219, 292, 304, 306, 313, 316, 340, 360, 366, 375, 399, 896, 902, 915, 926, 955, 998, 1011, 1016], "q = (1, 0, 0)": [46, 58, 61, 65, 77, 82, 88, 97, 109, 165, 186, 188, 192, 213, 215, 303, 306, 317, 329, 330, 340, 340, 351, 382, 388, 897, 905, 929, 944, 951, 978, 1013, 1014], "q = (1, 0, 1/2)": [50, 57, 63, 68, 79, 88, 100, 120, 125, 142, 152, 175, 188, 206, 241, 288, 302, 315, 321, 322, 340, 348, 354, 380, 388, 897, 917, 923, 929, 964, 986, 1010, 1014], "q = (1/2, 1/2, 0)": [53, 61, 65, 73, 77, 90, 105, 125, 130, 149, 165, 180, 193, 211, 239, 281, 301, 310, 322, 334, 338, 348, 350, 376, 392, 895, 915, 928, 936, 952, 998, 1010, 1011]}, "dispersion_cm-1": {"(ζ, 0, 0)": {"ζ = 0": [0, 0, 0, 59, 72, 105, 122, 122, 131, 134, 149, 152, 192, 207, 241, 301, 311, 321, 322, 327, 350, 350, 350, 385, 389, 894, 903, 925, 948, 953, 990, 1011, 1018], "ζ = 1/2*": [25, 33, 47, 56, 72, 94, 96, 109, 127, 154, 155, 172, 197, 211, 235, 304, 313, 318, 326, 329, 343, 346, 350, 373, 395, 899, 900, 927, 946, 952, 985, 1010, 1018], "ζ = 1": [46, 58, 61, 65, 77, 82, 88, 97, 109, 165, 186, 188, 192, 213, 215, 303, 306, 317, 329, 330, 340, 340, 351, 382, 388, 897, 905, 929, 944, 951, 978, 1013, 1014]}, "(0, ζ, 0)": {"ζ = 0": [0, 0, 0, 59, 72, 105, 122, 122, 131, 134, 151, 152, 192, 210, 255, 292, 306, 322, 324, 327, 350, 350, 350, 374, 385, 894, 903, 919, 948, 953, 1004, 1011, 1015], "ζ = 1/2*": [39, 68, 69, 74, 76, 93, 105, 116, 125, 165, 167, 181, 197, 211, 228, 282, 300, 314, 321, 327, 339, 347, 352, 381, 390, 901, 909, 928, 936, 951, 999, 1011, 1011], "ζ = 1": [46, 58, 61, 65, 77, 82, 88, 97, 109, 165, 186, 188, 192, 213, 215, 303, 306, 317, 329, 330, 340, 340, 351, 382, 388, 897, 905, 929, 944, 951, 978, 1013, 1014]}, "(0, 0, ζ)": {"ζ = 0": [0, 0, 0, 59, 72, 105, 122, 122, 131, 142, 149, 152, 202, 207, 214, 292, 316, 321, 322, 327, 350, 350, 350, 385, 389, 894, 903, 919, 925, 953, 1000, 1011, 1015], "ζ = 1/4*": [18, 31, 33, 60, 68, 102, 114, 118, 133, 144, 149, 153, 208, 209, 214, 290, 311, 313, 319, 319, 347, 354, 361, 376, 397, 895, 903, 917, 925, 954, 999, 1011, 1016], "ζ = 1/2": [39, 44, 55, 57, 64, 85, 106, 114, 136, 147, 151, 158, 210, 210, 219, 292, 304, 306, 313, 316, 340, 360, 366, 375, 399, 896, 902, 915, 926, 955, 998, 1011, 1016]}}, "density_of_states": {"bin_width_cm-1": 100, "percent_of_modes": [19, 20, 11, 26, 0, 0, 0, 0, 2, 16, 6]}, "mean_frequency_cm-1": 389, "mean_frequency_by_element_cm-1": {"Mn": 191, "Re": 199, "O": 462}, "debye_temperature_of_the_mean_frequency_K": 747, "widest_gap_cm-1": 490, "branch_groups": [{"branches": 15, "range_cm-1": [0, 255], "kinetic_energy_percent": {"O": 50, "Re": 31, "Mn": 19}}, {"branches": 8, "range_cm-1": [281, 366], "kinetic_energy_percent": {"O": 92}}, {"branches": 2, "range_cm-1": [372, 404], "kinetic_energy_percent": {"O": 93}}, {"branches": 5, "range_cm-1": [894, 964], "kinetic_energy_percent": {"O": 89, "Re": 11}}, {"branches": 3, "range_cm-1": [978, 1018], "kinetic_energy_percent": {"O": 96}}], "zero_point_energy_meV_per_atom": 72.4, "vibrational_free_energy_meV_per_atom": {"50 K": 72, "100 K": 69, "200 K": 55, "298 K": 34, "600 K": -66, "1000 K": -252}, "vibrational_entropy_J_per_K_mol_atoms": {"50 K": 3.3, "100 K": 8.5, "200 K": 17.4, "298 K": 24.2, "600 K": 38.5, "1000 K": 50.4}, "isochoric_heat_capacity_J_per_K_mol_atoms": {"50 K": 5.1, "100 K": 10.1, "200 K": 15.5, "298 K": 18.3, "600 K": 22.4, "1000 K": 23.9}, "isochoric_specific_heat_at_298_K_J_per_g_K": 0.363, "mean_on_site_force_constant_N_per_m": {"Mn": 133, "Re": 1250, "O": 311}, "rms_displacement_along_one_axis_at_298_K_Å": null, "rms_displacement_along_one_axis_at_0_K_Å": null, "rms_displacement_by_axis_at_298_K_Å": null}, "ground_state": {"method": "r²SCAN+U+rVV10", "program": "dft", "energy_above_hull_meV_per_atom": 0, "magnetic_order": "antiferromagnetic"}, "notes_on_the_results": {"notes": ["No mode is imaginary at the wavevectors that were calculated. Between them the interpolation dips to 19i cm⁻¹ in a few modes, which is probably its own error. Calculated directly at q = (1/2, 0, 1/4), where it gave 19i, the lowest mode is 30 cm⁻¹. The interpolation dips at q = (1/8, 1/8, −1/8) too, where there is no direct result.", "The zone's boundary is listed only where a wave doubles the cell. The softest mode there has 57% of its kinetic energy on Re, 31% on O and 12% on Mn. O moves furthest.", "The displacements are unsettled and may be far off, and the sums at 50 to 200 K are less sure than the rest, since they rest on the longest waves, which the interpolation makes too soft.", "The forces are those of its calculated antiferromagnetic order at 0 K.", "The dispersion's lines are in the reciprocal axes of the conventional cell, and run from Γ up to the wave that doubles the primitive cell. A point with * is interpolated, which is least sure for the lowest branches, and can make a real mode imaginary. At ζ = 0 the longitudinal modes have their shift for that direction. Here the interpolation may well make the lowest modes too soft.", "The remaining notes are on the crystal's structure and ground state.", "The crystal's relaxation began in space group P-3 with 11 atoms in the primitive cell, and didn't keep that symmetry.", "An estimate puts this formula's other structure higher. It rests on a stored DFT result in the DFT code's r²SCAN+U+rVV10."]}, "run_times": {"this_property": ["r²SCAN+U+rVV10 single point, 106 runs (spin-polarised): from 13 s (22 atoms, 48 k-points) to 78 s (44 atoms, 32 k-points) on 16 vCPUs (AMD EPYC), summing to 76 min.", "PBEsol+U single point (22 atoms, 36 k-points, spin-polarised): 15 s on 4 vCPUs (AMD EPYC).", "PBEsol+U relaxation, 3 runs (22 atoms, spin-polarised): from 11 s (30 k-points, 2 steps) to 20 s (36 k-points, 11 steps) on 16 vCPUs (AMD EPYC), summing to 44 s.", "PBEsol+U single point with band energies, 2 runs (22 atoms, 108 k-points, spin-polarised): 15 s (bands at 23 k-points) and 19 s (bands at 64 k-points) on 16 vCPUs (AMD EPYC).", "PBEsol+U DFPT permittivity and Born charges with their ground state (22 atoms, 30 k-points, further k-points of its own for the field's response, spin-polarised): 32 s on 16 vCPUs (AMD EPYC).", "phonopy, phonon spectrum and thermal properties from given force constants (11 atoms): 3 s on 4 vCPUs (AMD EPYC).", "phonopy, phonon density of states from given force constants (11 atoms): 3 s on 4 vCPUs (AMD EPYC).", "phonopy, phonon dispersion from given force constants (11 atoms): 2 s on 4 vCPUs (AMD EPYC).", "Together these used 21 vCPU-hours."]}}